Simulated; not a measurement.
{"formula": "Zn3TeSe2", "space_group": "Cc", "property": "point defect", "of": {"defect": "Se on Te's site"}, "method": {"name": "DD-RSH-CAM supercell at one k-point, with the atoms held where r²SCAN+rVV10 left them after a search in PBEsol, and corrected for its size", "program": "VASP 6.6.1, with our DFT code for the band gap and the permittivities, and pydefect 0.10.1 for the correction", "known_error": "This sort of defect wasn't checked systematically, but donors' levels deeper than 0.1 eV were 0.4 eV from measured ones on average, and anion vacancies' 0.2 eV."}, "notes": ["Charges from +2 to −2 were calculated, in a supercell of 48 atoms whose images lie 10.8 Å apart. There, at one mean-value k-point, away from Γ, VASP relaxed 15 defect structures with PBEsol, and then, with r²SCAN+rVV10, the best at each charge that the defect held. A relaxation stops, often at its first step in the second functional, once it is predicted to gain under 4 meV more in the first or 8 meV in the second, and that gain is counted. One that runs out of steps may have up to 50 meV left. The size correction (after Kumagai and Oba) uses a static permittivity of 9.8.", "An electron that might trap itself beside it wasn't sought. Only the nearest neighbours are listed, so longer bonds may be left out.", "The remaining notes are on the crystal's structure and ground state.", "The gap in r²SCAN+rVV10 is typically 20 to 30% too narrow, by our tests.", "With spin–orbit coupling a gap in r²SCAN+rVV10 is usually too narrow, so it needn't be nearer the real one than the gap without."], "values": {"host_band_gap_eV": 2.81, "stable_charges": [0], "transition_levels": []}, "structure": {"cell": {"a": 7.088, "b": 12.278, "c": 7.086, "beta": 109.43}, "sites": [["Zn", "4a", 0, 0.0824, 0], ["Zn", "4a", 0.0215, 0.2409, 0.5016], ["Zn", "4a", 0.0264, 0.4066, 0.0202], ["Te", "4a", 0.3911, 0.0853, 0.1315], ["Se", "4a", 0.39, 0.2541, 0.6326], ["Se", "4a", 0.3912, 0.4172, 0.1319]], "relaxed_in": "r²SCAN+rVV10", "starting_structure": "a calculated one from the Alexandria database"}, "ground_state": {"method": "r²SCAN+rVV10", "program": "our DFT code", "energy_above_hull_meV_per_atom": 14, "magnetic_order": "none"}, "notes_on_the_results": {"notes": ["VASP then ran DD-RSH-CAM on one of the defect's structures and on the perfect cell, with the atoms held. Those are the states that were stable in r²SCAN or might become so, and the hybrid hasn't tested any other charge. The valence-band top is the perfect cell's highest level, moved by r²SCAN's step from its k-point to the true top, and the gap of 2.8 eV is DD-RSH-CAM's by our DFT code. These values leave out spin–orbit coupling, which narrows the ground state's gap by 0.16 eV. DD-RSH-CAM's share of exact exchange falls from 100% at short range to 14% at long range, which is the inverse of the crystal's electronic permittivity, and is half way between at 0.4 Å.", "The defect is neutral at every Fermi level, with no level found in the gap. No positive state was found to be stable in the gap. No negative state was found to be stable in the gap.", "Counting from the valence-band top, the study from r²SCAN+rVV10's energies, in HSE06's gap of 2.3 eV, has no level in the gap.", "At a charge of 0, it has 4 Zn at 2.48 Å, where Te had 4 Zn at 2.61 Å."]}, "run_times": {"this_property": ["Our DFT code, r²SCAN DFPT permittivity and Born charges with their ground state (12 atoms, 60 k-points, 6×6×6 k-mesh for the density and further k-points of its own for the field's response): 2.1 min on 16 vCPUs (AMD EPYC).", "Our DFT code, RPA@r²SCAN dielectric matrix at one q-point with its ground state (12 atoms, 3 k-points, 1,213 empty bands, 150 eV screening cutoff): 32 s on 16 vCPUs (AMD EPYC).", "Our DFT code, DD-RSH-CAM single point (12 atoms, 36 k-points): 2.2 min on 16 vCPUs (AMD EPYC).", "Our DFT code, r²SCAN single point (12 atoms, 36 k-points): 19 s on 4 vCPUs (Intel Xeon Platinum 8259CL).", "Our DFT code, r²SCAN single point (12 atoms, 135 k-points): 13 s on 16 vCPUs (Intel Xeon).", "Our DFT code, r²SCAN single point with band energies (12 atoms, 36 k-points, bands at 64 k-points): 9 s on 16 vCPUs (AMD EPYC).", "Our DFT code, r²SCAN single point with band energies, 2 runs (12 atoms): 10 s (36 k-points, bands at 5 k-points) and 36 s (4×4×4 k-mesh, bands at 4 k-points) on 4 vCPUs.", "Our DFT code, HSE06 single point (12 atoms, 36 k-points): 76 s on 16 vCPUs (AMD EPYC).", "Our DFT code, r²SCAN DFPT Γ-point phonons, permittivity and Born charges with their ground state (12 atoms, 60 k-points, 6×6×6 k-mesh for the density and further k-points of its own for the field's response): 10 s on one H100 GPU.", "pydefect, finite-size charge corrections, 12 runs: 2 s each on 4 vCPUs (AMD EPYC), summing to 24 s.", "Its runs, timed or not, include those on the perfect crystal, and the semilocal search for the defect's structures."]}}